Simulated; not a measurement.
{"formula": "PtIr2Te6", "space_group": "C2/m", "property": "orbital make-up of the electronic states", "method": {"name": "r²SCAN+rVV10, with Löwdin's projections of the states", "program": "our DFT code", "known_error": "In our tests on 61 crystals, our DFT code and VASP agreed within 0.05 eV on a centre and 1 point on a share nine times in ten, but another choice of orbitals often changes a share by 10 to 60% of itself, and typically moves a centre by 0.1 eV, or by 0.3 for an early metal's d and 0.7 for a metal's p."}, "notes": ["Our DFT code projects the states on free atoms' orbitals, made orthogonal by Löwdin's method, and our own script averages over energy, so counts and shares are approximate.", "A shell's centre is the mean energy of the middle 80% of its filled states, over all its element's atoms, and its marks are the means around their 10% and 90% points. Its count includes its share of the bonds, so a formally empty shell has one too.", "Energies are from the Fermi level, and states are counted down to −12 eV, or −17 for Te 5s and Te 5p. A shell may have gaps between its marks, so its centre is a mean and needn't be a level. Weight in a distant band can pull a mark far out, and the centre too.", "Densities of states are of both spins, and are converged to about 5%, except beside narrow peaks and in dips. Those at the Fermi level are averaged over about 0.1 eV, so beside a steep edge they take in its tail.", "The rest of the states lies in shells that aren't named, such as most elements' outer s, or in no orbital, as between the atoms. Most metals' empty p shells aren't projected on, so their neighbours' counts and shares take in part of that weight.", "These states are calculated without spin–orbit coupling, which would split Ir 5d, Pt 5d and Te 5p."], "structure": {"cell": {"a": 20.03, "b": 4.039, "c": 5.471, "beta": 91.25}, "sites": [["Pt", "2a", 0, 0, 0], ["Ir", "4i", 0.34, 0, 0.5035], ["Te", "4i", 0.1223, 0, 0.2143], ["Te", "4i", 0.2204, 0, 0.7363], ["Te", "4i", 0.4544, 0, 0.2841]], "relaxed_in": "r²SCAN+rVV10", "starting_structure": "a calculated one from the Open Quantum Materials Database"}, "values": {"filled_shells": {"Pt 5d": {"electrons_per_atom": 8.8, "centre_eV": -4.39, "lower_mark_eV": -6.2, "upper_mark_eV": -2.5}, "Ir 5d": {"electrons_per_atom": 8.0, "centre_eV": -3.29, "lower_mark_eV": -5.6, "upper_mark_eV": -1.5}, "Te 5s": {"electrons_per_atom": 1.9, "centre_eV": -12.21, "lower_mark_eV": -13.7, "upper_mark_eV": -7.1}, "Te 5p": {"electrons_per_atom": 4.0, "centre_eV": -4.15, "lower_mark_eV": -6.8, "upper_mark_eV": -1.2}}, "states_at_the_fermi_level_per_eV_per_atom": 0.32, "mean_states_per_eV_per_atom_in_ranges_from_the_fermi_level": {"−1.5 to 0 eV": 0.44, "−0.3 to 0 eV": 0.31, "0 to 0.3 eV": 0.32, "0 to 1.5 eV": 0.5}, "shares_at_the_fermi_level_percent": {"Te 5p": 56, "Ir 5d": 20, "Pt 5d": 13, "Te 5s": 8, "the rest": 5}, "states_at_the_fermi_level_per_eV_per_atom_of_its_element": {"Pt 5d": 0.37, "Ir 5d": 0.29, "Te 5s": 0.037, "Te 5p": 0.27}}, "ground_state": {"method": "r²SCAN+rVV10", "program": "our DFT code", "energy_above_hull_meV_per_atom": 66, "magnetic_order": "none"}, "notes_on_the_results": {"notes": ["Within 1.5 eV of the Fermi level the density of states, per eV and atom and averaged over about 0.1 eV, is highest (0.72) at −1.15 eV. Within 1.5 eV of the Fermi level it is lowest (0.21) at −0.45 eV."]}, "run_times": {"this_property": ["Our DFT code, r²SCAN+rVV10 single point with density of states (9 atoms, 567 k-points, 3,468-point k-mesh for the density of states): 80 s on 16 vCPUs (AMD EPYC)."]}}